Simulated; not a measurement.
{"series": "Ions by the loss of Cl from MHFCl2, in the gas", "what_changes": "the central atom, M", "about": "These values are gathered from the members' own records, and the series may have further members that aren't given here. A pair of members is compared in the methods that have both. The methods disagree on it if two put it in opposite orders, each by more than any stated margin, and it's otherwise too close to tell if one is within that margin. Signs are counted likewise. A percentage is null where the mean size is within the margin. Agreement between methods doesn't show that they're right.", "quantities": [{"quantity": "the threshold at 0 K of dissociative attachment, with the electron on what is lost, in eV", "methods_and_checks": ["A threshold is the least energy that an electron has to bring for the parts at rest, with no barrier or resonance calculated, and a negative one means that the step gives out energy. Single points in PySCF, in a triple-zeta basis with diffuse functions (quadruple zeta for CCSD(T)), on ωB97X-D3(BJ) structures, with a shared spin–orbit shift and, unless the value is vertical, zero-point energy. A member may never have been made. Each ion has the lowest form that any start reached. Other isomers weren't searched for, and may lie lower. Thresholds of attachment aren't checked against measurements."], "members": [{"member": "e⁻ + CHFCl2 → CHFCl + Cl⁻", "ωB97M-V": -0.13, "PBE0-D3(BJ)": -0.17, "r²SCAN-D4": -0.29, "B2GP-PLYP-D3(BJ)": -0.2, "CCSD(T)": -0.12}, {"member": "e⁻ + SiHFCl2 → SiHFCl + Cl⁻", "ωB97M-V": 1.35, "PBE0-D3(BJ)": 1.24, "r²SCAN-D4": 1.19, "B2GP-PLYP-D3(BJ)": 1.29, "CCSD(T)": 1.36}, {"member": "e⁻ + GeHFCl2 → GeHFCl + Cl⁻", "ωB97M-V": 0.44, "PBE0-D3(BJ)": 0.47, "r²SCAN-D4": 0.4, "B2GP-PLYP-D3(BJ)": 0.51, "CCSD(T)": 0.56}], "agreement": {"margin": 0.05, "all methods": {"on_each_member's_sign": {"agree": 3, "disagree": 0}, "on_each_pair's_order": {"agree": 3, "disagree": 0}}, "PBE0-D3(BJ) against ωB97M-V": {"on_each_member's_sign": {"agree": 3, "disagree": 0}, "on_each_pair's_order": {"agree": 3, "disagree": 0}, "mean_difference": -0.04, "mean_absolute_difference_as_percent_of_the_mean_size": 9.4, "mean_absolute_difference_in_changes_between_members_as_percent_of_their_mean_size": 9.5}, "r²SCAN-D4 against ωB97M-V": {"on_each_member's_sign": {"agree": 3, "disagree": 0}, "on_each_pair's_order": {"agree": 3, "disagree": 0}, "mean_difference": -0.12, "mean_absolute_difference_as_percent_of_the_mean_size": 18.8, "mean_absolute_difference_in_changes_between_members_as_percent_of_their_mean_size": 8.1}, "B2GP-PLYP-D3(BJ) against ωB97M-V": {"on_each_member's_sign": {"agree": 3, "disagree": 0}, "on_each_pair's_order": {"agree": 3, "disagree": 0}, "mean_difference": -0.02, "mean_absolute_difference_as_percent_of_the_mean_size": 10.4, "mean_absolute_difference_in_changes_between_members_as_percent_of_their_mean_size": 9.5}, "CCSD(T) against ωB97M-V": {"on_each_member's_sign": {"agree": 3, "disagree": 0}, "on_each_pair's_order": {"agree": 3, "disagree": 0}, "mean_difference": 0.0467, "mean_absolute_difference_as_percent_of_the_mean_size": 7.3, "mean_absolute_difference_in_changes_between_members_as_percent_of_their_mean_size": 7.4}}}, {"quantity": "the threshold at 0 K of dissociative ionisation, in eV", "methods_and_checks": ["A threshold is the least energy that an electron has to bring for the parts at rest, with no barrier or resonance calculated, and a negative one means that the step gives out energy. Single points in PySCF, in a triple-zeta basis with diffuse functions (quadruple zeta for CCSD(T)), on ωB97X-D3(BJ) structures, with a shared spin–orbit shift and, unless the value is vertical, zero-point energy. A member may never have been made. Each ion has the lowest form that any start reached. Other isomers weren't searched for, and may lie lower. The check that follows covers only the members that are marked as within it. On 16 measured thresholds of dissociative ionisation (of halomethanes, three hydrides and three carbonyls), ωB97M-V is off by a mean of 0.25 eV (2.1%), which passes the limit of 3% that was set beforehand, as do its trends."], "members": [{"member": "e⁻ + CHFCl2 → CHFCl⁺ + Cl + 2 e⁻", "note": "It's within the check.", "ωB97M-V": 11.79, "PBE0-D3(BJ)": 11.85, "r²SCAN-D4": 11.81, "B2GP-PLYP-D3(BJ)": 11.72, "CCSD(T)": 11.82}, {"member": "e⁻ + SiHFCl2 → SiHFCl⁺ + Cl + 2 e⁻", "ωB97M-V": 12.85, "PBE0-D3(BJ)": 12.9, "r²SCAN-D4": 12.94, "B2GP-PLYP-D3(BJ)": 12.8, "CCSD(T)": 12.89}, {"member": "e⁻ + GeHFCl2 → GeHFCl⁺ + Cl + 2 e⁻", "ωB97M-V": 12.52, "PBE0-D3(BJ)": 12.54, "r²SCAN-D4": 12.6, "B2GP-PLYP-D3(BJ)": 12.5, "CCSD(T)": 12.56}], "agreement": {"margin": 0.05, "all methods": {"on_each_member's_sign": {"agree": 3, "disagree": 0}, "on_each_pair's_order": {"agree": 3, "disagree": 0}}, "PBE0-D3(BJ) against ωB97M-V": {"on_each_member's_sign": {"agree": 3, "disagree": 0}, "on_each_pair's_order": {"agree": 3, "disagree": 0}, "mean_difference": 0.0433, "mean_absolute_difference_as_percent_of_the_mean_size": 0.3, "mean_absolute_difference_in_changes_between_members_as_percent_of_their_mean_size": 3.8}, "r²SCAN-D4 against ωB97M-V": {"on_each_member's_sign": {"agree": 3, "disagree": 0}, "on_each_pair's_order": {"agree": 3, "disagree": 0}, "mean_difference": 0.0633, "mean_absolute_difference_as_percent_of_the_mean_size": 0.5, "mean_absolute_difference_in_changes_between_members_as_percent_of_their_mean_size": 6.6}, "B2GP-PLYP-D3(BJ) against ωB97M-V": {"on_each_member's_sign": {"agree": 3, "disagree": 0}, "on_each_pair's_order": {"agree": 3, "disagree": 0}, "mean_difference": -0.0467, "mean_absolute_difference_as_percent_of_the_mean_size": 0.4, "mean_absolute_difference_in_changes_between_members_as_percent_of_their_mean_size": 4.7}, "CCSD(T) against ωB97M-V": {"on_each_member's_sign": {"agree": 3, "disagree": 0}, "on_each_pair's_order": {"agree": 3, "disagree": 0}, "mean_difference": 0.0367, "mean_absolute_difference_as_percent_of_the_mean_size": 0.3, "mean_absolute_difference_in_changes_between_members_as_percent_of_their_mean_size": 0.9}}}, {"quantity": "the threshold at 0 K of dissociative attachment, with the electron on what remains, in eV", "methods_and_checks": ["A threshold is the least energy that an electron has to bring for the parts at rest, with no barrier or resonance calculated, and a negative one means that the step gives out energy. Single points in PySCF, in a triple-zeta basis with diffuse functions (quadruple zeta for CCSD(T)), on ωB97X-D3(BJ) structures, with a shared spin–orbit shift and, unless the value is vertical, zero-point energy. A member may never have been made. Each ion has the lowest form that any start reached. Other isomers weren't searched for, and may lie lower. Thresholds of attachment aren't checked against measurements."], "members": [{"member": "e⁻ + CHFCl2 → CHFCl⁻ + Cl", "ωB97M-V": 2.3, "PBE0-D3(BJ)": 2.43, "r²SCAN-D4": 2.35, "B2GP-PLYP-D3(BJ)": 2.27, "CCSD(T)": 2.26}, {"member": "e⁻ + SiHFCl2 → SiHFCl⁻ + Cl", "ωB97M-V": 2.78, "PBE0-D3(BJ)": 2.81, "r²SCAN-D4": 2.91, "B2GP-PLYP-D3(BJ)": 2.83, "CCSD(T)": 2.82}, {"member": "e⁻ + GeHFCl2 → GeHFCl⁻ + Cl", "ωB97M-V": 1.15, "PBE0-D3(BJ)": 1.23, "r²SCAN-D4": 1.25, "B2GP-PLYP-D3(BJ)": 1.22, "CCSD(T)": 1.23}], "agreement": {"margin": 0.05, "all methods": {"on_each_member's_sign": {"agree": 3, "disagree": 0}, "on_each_pair's_order": {"agree": 3, "disagree": 0}}, "PBE0-D3(BJ) against ωB97M-V": {"on_each_member's_sign": {"agree": 3, "disagree": 0}, "on_each_pair's_order": {"agree": 3, "disagree": 0}, "mean_difference": 0.08, "mean_absolute_difference_as_percent_of_the_mean_size": 3.9, "mean_absolute_difference_in_changes_between_members_as_percent_of_their_mean_size": 6.1}, "r²SCAN-D4 against ωB97M-V": {"on_each_member's_sign": {"agree": 3, "disagree": 0}, "on_each_pair's_order": {"agree": 3, "disagree": 0}, "mean_difference": 0.0933, "mean_absolute_difference_as_percent_of_the_mean_size": 4.5, "mean_absolute_difference_in_changes_between_members_as_percent_of_their_mean_size": 4.9}, "B2GP-PLYP-D3(BJ) against ωB97M-V": {"on_each_member's_sign": {"agree": 3, "disagree": 0}, "on_each_pair's_order": {"agree": 3, "disagree": 0}, "mean_difference": 0.03, "mean_absolute_difference_as_percent_of_the_mean_size": 2.4, "mean_absolute_difference_in_changes_between_members_as_percent_of_their_mean_size": 6.1}, "CCSD(T) against ωB97M-V": {"on_each_member's_sign": {"agree": 3, "disagree": 0}, "on_each_pair's_order": {"agree": 3, "disagree": 0}, "mean_difference": 0.0267, "mean_absolute_difference_as_percent_of_the_mean_size": 2.6, "mean_absolute_difference_in_changes_between_members_as_percent_of_their_mean_size": 7.4}}}]}